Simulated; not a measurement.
{"formula": "LuCu2In", "space_group": "Fm-3m", "property": "orbital make-up of the electronic states", "method": {"name": "r²SCAN, with Löwdin's projections of the states", "program": "our DFT code", "known_error": "In our tests on 61 crystals, our DFT code and VASP agreed within 0.05 eV on a centre and 1 point on a share nine times in ten, but another choice of orbitals often changes a share by 10 to 60% of itself, and typically moves a centre by 0.1 eV, or by 0.3 for an early metal's d and 0.7 for a metal's p."}, "notes": ["Our DFT code projects the states on free atoms' orbitals, made orthogonal by Löwdin's method, and our own script averages over energy, so counts and shares are approximate.", "A shell's centre is the mean energy of the middle 80% of its filled states, over all its element's atoms, and its marks are the means around their 10% and 90% points. Its count includes its share of the bonds, so a formally empty shell has one too.", "Energies are from the Fermi level, and states are counted down to −12 eV, or −17 for Lu 5d, In 5s and In 5p. A shell may have gaps between its marks, so its centre is a mean and needn't be a level. Weight in a distant band can pull a mark far out, and the centre too.", "Densities of states are of both spins, and are converged to about 5%, except beside narrow peaks and in dips. Those at the Fermi level are averaged over about 0.1 eV, so beside a steep edge they take in its tail.", "The rest of the states lies in shells that aren't named, such as most elements' outer s, or in no orbital, as between the atoms. Most metals' empty p shells aren't projected on, so their neighbours' counts and shares take in part of that weight.", "The d shell of Lu is wide enough to take in part of the neighbours' states, so its weight in the filled states and at the Fermi level can be too high.", "r²SCAN puts Lu's filled 4f levels too high, so their centre is too shallow.", "These states are calculated without spin–orbit coupling, which would split In 5p and Lu 4f."], "structure": {"cell": {"a": 6.492}, "sites": [["Lu", "4a", 0, 0, 0], ["Cu", "8c", 0.25, 0.25, 0.25], ["In", "4b", 0.5, 0.5, 0.5]], "relaxed_in": "r²SCAN", "starting_structure": "a measured one from the Crystallography Open Database"}, "values": {"filled_shells": {"Lu 5d": {"electrons_per_atom": 2.6, "centre_eV": -2.58, "lower_mark_eV": -6.1, "upper_mark_eV": -0.4}, "Lu 4f": {"electrons_per_atom": 14.0, "centre_eV": -4.82, "lower_mark_eV": -4.9, "upper_mark_eV": -4.8}, "Cu 3d": {"electrons_per_atom": 9.7, "centre_eV": -3.22, "lower_mark_eV": -3.9, "upper_mark_eV": -2.5}, "In 5s": {"electrons_per_atom": 1.1, "centre_eV": -6.36, "lower_mark_eV": -8.2, "upper_mark_eV": -2.2}, "In 5p": {"electrons_per_atom": 2.7, "centre_eV": -2.87, "lower_mark_eV": -5.6, "upper_mark_eV": -0.6}}, "states_at_the_fermi_level_per_eV_per_atom": 0.33, "mean_states_per_eV_per_atom_in_ranges_from_the_fermi_level": {"−1.5 to 0 eV": 0.46, "−0.3 to 0 eV": 0.35, "0 to 0.3 eV": 0.27, "0 to 1.5 eV": 0.25}, "shares_at_the_fermi_level_percent": {"Lu 5d": 52, "In 5p": 22, "Cu 3d": 13, "In 5s": 1, "the rest": 12}, "states_at_the_fermi_level_per_eV_per_atom_of_its_element": {"Lu 5d": 0.67, "Lu 4f": 0.002, "Cu 3d": 0.082, "In 5s": 0.017, "In 5p": 0.28}}, "ground_state": {"method": "r²SCAN", "program": "our DFT code", "energy_above_hull_meV_per_atom": 39, "magnetic_order": "none"}, "notes_on_the_results": {"notes": ["Within 1.5 eV of the Fermi level the density of states, per eV and atom and averaged over about 0.1 eV, is highest (0.52) at −0.50 eV. Within 1.5 eV of the Fermi level it is lowest (0.19) at +0.60 eV.", "The remaining notes are on the crystal's structure and ground state.", "An estimate puts this formula's other structure higher. It rests on a stored DFT result in VASP's r²SCAN, shifted by a fit to the scale of our DFT code's r²SCAN. Only the shift depends on a structure that a learned potential relaxed."]}, "run_times": {"this_property": ["Our DFT code, r²SCAN single point with density of states (4 atoms, 10×10×10 k-mesh, 18×18×18 k-mesh for the density of states): 17 s on 4 vCPUs (AMD EPYC)."]}}